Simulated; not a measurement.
{"material": "amorphous Al₇₀Hf₁₈Si₁₂ oxynitride with 50% N", "nominal_atomic_percent": {"Al": 30.17, "Hf": 7.76, "N": 28.45, "O": 28.45, "Si": 5.17}, "how_its_cells_were_made": "The learned potential PET-MAD-S 1.6 cooled 6 melts of about 101 atoms (starting temperature 3700 to 4300 K) at 80 to 95 K/ps, with its pressure corrected to DFT's, to 45% of their starting temperature, and then to 300 K in a few ps. VASP, in r²SCAN+rVV10 without spin, then relaxed each glass's atoms and volume at 0 K. Springs kept the hot anions from pairing. So fast a quench leaves more disorder than a real glass has, and the composition may really crystallise or unmix.", "cell": "Number 1 of 6. One cell's values scatter about the glass's.", "atoms_in_the_cell": {"Al": 31, "Hf": 8, "N": 29, "O": 29, "Si": 5}, "structure": {"method": "A learned potential's quench, last relaxed in r²SCAN+rVV10 by our DFT code.", "cubic_cell_side_angstrom": 10.615, "positions_angstrom": {"Al": [[6.32, 6.48, 7.18], [1.71, 4.34, 6.36], [4.54, 4.0, 6.59], [3.25, 9.32, 7.12], [7.65, 10.22, 3.19], [6.36, 5.07, 4.35], [3.28, 6.38, 7.98], [9.14, 4.91, 5.96], [2.8, 8.28, 2.78], [1.15, 10.61, 6.21], [2.23, 3.83, 2.88], [9.74, 2.5, 7.67], [1.91, 0.71, 9.06], [8.2, 2.93, 10.32], [10.16, 4.96, 1.41], [9.83, 9.21, 8.61], [8.23, 7.36, 9.52], [7.1, 2.56, 6.24], [2.91, 0.7, 3.62], [0.48, 2.52, 5.09], [9.23, 8.3, 1.34], [4.06, 1.39, 7.15], [9.26, 7.46, 6.82], [0.54, 3.32, 10.54], [3.32, 3.07, 9.0], [10.0, 0.72, 0.04], [5.43, 4.89, 9.57], [2.26, 1.72, 0.94], [0.41, 6.46, 9.67], [8.8, 10.57, 5.84], [7.34, 10.16, 0.17]], "Hf": [[0.16, 0.49, 2.96], [6.93, 5.43, 1.33], [3.09, 5.69, 0.74], [1.5, 9.26, 0.59], [3.63, 6.15, 4.5], [4.81, 8.08, 10.07], [5.29, 2.25, 2.63], [8.21, 3.04, 3.12]], "N": [[3.81, 8.09, 8.33], [6.29, 4.03, 2.73], [7.13, 1.35, 2.93], [5.64, 9.91, 10.25], [9.05, 9.24, 6.95], [7.75, 3.97, 5.1], [4.98, 5.32, 7.83], [4.53, 1.67, 8.87], [6.58, 9.3, 4.38], [1.66, 8.83, 6.22], [3.07, 2.2, 2.52], [9.87, 7.3, 8.57], [4.28, 7.9, 3.69], [1.35, 4.4, 1.35], [5.75, 6.66, 5.44], [2.5, 0.39, 7.41], [5.27, 6.19, 0.3], [3.03, 7.84, 0.89], [1.61, 7.14, 3.87], [2.97, 3.31, 7.19], [0.45, 10.28, 9.48], [10.28, 6.64, 5.49], [1.45, 0.96, 4.69], [2.38, 6.1, 6.34], [8.69, 3.84, 1.29], [2.04, 9.98, 2.54], [0.42, 1.66, 1.23], [1.9, 2.38, 9.81], [10.54, 3.76, 6.54]], "O": [[1.67, 3.86, 4.58], [8.08, 6.09, 6.85], [4.76, 10.29, 6.45], [5.16, 1.64, 0.81], [8.34, 6.82, 0.61], [6.91, 4.13, 10.06], [9.84, 2.48, 9.48], [4.68, 4.43, 4.89], [3.01, 0.18, 10.57], [6.66, 7.32, 8.76], [8.52, 9.12, 9.91], [7.15, 0.79, 5.74], [10.16, 1.08, 6.53], [3.93, 4.18, 10.2], [6.72, 6.61, 3.13], [2.13, 6.03, 9.35], [5.37, 2.46, 6.4], [8.02, 2.65, 7.68], [10.14, 9.9, 1.32], [3.42, 5.19, 2.71], [9.2, 10.39, 4.11], [8.2, 1.09, 0.02], [9.68, 7.95, 3.0], [9.99, 2.31, 3.78], [0.26, 7.59, 0.49], [9.95, 5.4, 3.11], [4.67, 0.74, 4.16], [7.69, 9.32, 1.69], [10.32, 4.94, 10.17]], "Si": [[1.33, 7.31, 5.63], [10.49, 6.8, 3.74], [4.71, 0.7, 10.19], [5.91, 7.75, 4.11], [5.76, 10.54, 5.17]]}}, "density": {"method": "The volume that VASP's r²SCAN+rVV10 gave after the learned potential's quench.", "known_error": "It was 4% from the measured density (root mean square) in 45 oxide glasses and dense films.", "g_per_cm3": 4.55}, "thermal_conductivity": {"method": "Calculated by the harmonic theory of Allen and Feldman, in r²SCAN+rVV10 without spin, by our plane-wave PAW DFT code. That relaxed the cell's atoms again at its volume, to 0.003 eV/Å, and found its force constants by perturbation theory, at 500 eV and Γ. They were interpolated to 4×4×4 wavevectors, with the long-ranged forces of the Born charges. A mode's diffusivity sums its couplings to the others by the heat flux, and we gave that sum's delta function a Gaussian's standard deviation of 1.5 meV, which is four spacings of the lower half of the modes. The modes have Bose–Einstein statistics, and the structure is frozen at every temperature. Anharmonicity, the long free paths of sound waves, any electrons' heat and a film's interfaces are left out.", "known_error": "It usually reads low, and it failed its check on films. For about 55 bulk oxide glasses at room temperature, it gave a median 0.8 of the measured value, and 0.65 to 1.1 for eight in ten. About a quarter of those were measured as diffusivities, which we multiplied by our own heat capacities. For 19 oxide and nitride films the median was 0.8 too, but that range was 0.5 to 1.6, and it predicted the changes between one laboratory's films no better than assuming none. In–Zn and In–Ga–Zn oxides read 0.45 to 0.75, and no oxide of Hf or Zr could be checked. Other temperatures are nearly unchecked, and the cold values can be much lower still, as Si₃N₄'s was at 100 K.", "at_300_k_w_per_m_k": 1.06, "along_x_y_and_z_at_300_k_w_per_m_k": [1.08, 1.1, 1.01], "by_temperature_w_per_m_k": {"100 K": 0.401, "150 K": 0.637, "200 K": 0.822, "250 K": 0.961, "300 K": 1.06, "400 K": 1.2, "500 K": 1.27, "600 K": 1.32}}, "dielectric_response": {"method": "Perturbation theory in r²SCAN+rVV10 by our DFT code, on a shifted 2×2×2 mesh, with the ions' part from the harmonic modes at Γ. One soft mode can dominate that part in a cell.", "known_error": "These weren't themselves checked against measurements. In 356 oxide cells both constants were a median 2% above those of a method in VASP, whose static constant erred by about 25% against measured oxides. That one was 1.6 to 1.8 times too high for five of nine films with much La or Zr, and only 0.4 to 0.6 of the four highest measured constants, those of Nb₂O₅, SrTa₂O₆, LaLuO₃ and a bismuth borate.", "electronic_dielectric_constant": 3.92, "static_dielectric_constant": 10.8, "mean_born_charges_e": {"Al": 2.73, "Hf": 4.26, "N": -2.5, "O": -2.15, "Si": 3.23}}, "run_times": ["r²SCAN+rVV10 relaxation, perturbation theory with a field and Allen–Feldman sums in our DFT code (102 atoms): 554 s on 16 vCPUs (Intel Xeon)."]}